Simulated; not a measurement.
{"material": "PtSe₂ on Sb₂Te₃", "family": "stacked monolayers of unlike semiconductors", "design": {"first": "Sb2Te3", "second": "PtSe2"}, "what": "The band offsets of one monolayer on another. The barrier for an electron is the second sheet's conduction edge less the first's, and for a hole the first's valence edge less the second's. Where a sheet's two faces are of different elements, the one named last faces the other sheet. A polar sheet's free structure may be given either way up. No sheet's stability was tested. Structures are Cartesian, in Å.", "method": "Each free sheet is relaxed in r²SCAN+rVV10 within its structure type, after a rough relaxation in PBEsol. Its band edges against the vacuum are HSE06's, with r²SCAN's shift by spin–orbit coupling. A slightly strained common cell, relaxed in r²SCAN+rVV10, adds the dipole that joining makes. It stands for a twisted or incommensurate stack, on which the spacing and binding depend. The sheets' mixing of states and screening of each other are left out, as are excitons, and an alloy is one ordered cell. All is in VASP, without spin polarisation.", "check_against_measurements": {"summary": "No barrier for electrons was scored against a measurement in this family. Five between dichalcogenides of Mo, W or Pt were missed by 0.07 eV on average (Baranowski 2017, Li 2021, Catanzaro 2023, Zhao 2024, Zhang 2025). The one that was found for another sheet, from MoS₂ into BN, is converted from two measurements for holes that disagree (Xing 2020, Huberich 2026), and the calculation is 1.3 eV under their mean. The barrier for holes failed its check, mostly through doubtful measurements that it missed by up to 2.8 eV, as from WSe₂ into SnS₂ (Zribi 2019). It was 0.4 to 0.5 eV too small into BN from three dichalcogenides (Ulstrup 2019, Sushko 2020, Magorrian 2022), and 0.4 too large from MoSe₂ into PbI₂ (Xiao 2020). From WS₂ into GaS it is 0.97 eV, against 0.58 for stoichiometric GaS and 0.92 for a sulphur-poor film (Lu 2021). The least change below is a guess from those misses. No binding energy was checked.", "properties": {"barrier for electrons": {"bar": "unchecked", "least_change_taken_as_resolved": "0.6 eV"}}, "failed": {"barrier for holes": "an error in a change of 1.12 eV, against a bar of 0.35 and 1.07 for predicting no change, mostly through three doubtful measurements among nine"}}, "caution": "Some of these results are doubtful; see the notes after them.", "first": {"name": "Sb2Te3", "formula": "Sb2Te3", "structure_type": "five planes, like Bi₂Te₃", "edges_against_the_facing_vacuum_eV": {"r2SCAN": {"valence": -5.108, "conduction": -4.169}, "HSE06": {"valence": -5.252, "conduction": -4.156}, "HSE06_with_spin_orbit_shift": {"valence": -5.186, "conduction": -4.468}}, "edges_in_this_cell's_zone": ["0.35 Å⁻¹ from Γ", "Γ"], "gap_eV": 0.718, "least_direct_gap_eV": 0.953, "vacuum_rise_from_far_to_facing_side_eV": 0.0, "before_relaxing": {"symbols": ["Te", "Sb", "Te", "Sb", "Te"], "cell": [[4.245, 0.0, 0.0], [-2.1225, 3.676278, 0.0], [0.0, 0.0, 19.66]], "positions": [[0.0, 0.0, 7.0], [0.0, 2.450852, 8.415], [2.1225, 1.225426, 9.83], [0.0, 0.0, 11.245], [0.0, 2.450852, 12.66]]}, "relaxed": {"symbols": ["Te", "Sb", "Te", "Sb", "Te"], "cell": [[4.262789, 0.0, 0.0], [-2.131394, 3.691684, 0.0], [0.0, 0.0, 21.381159]], "positions": [[0.0, 0.0, 7.0], [0.0, 2.461122, 8.701821], [2.131394, 1.230561, 10.690579], [-0.0, 0.0, 12.679337], [0.0, 2.461122, 14.381159]]}}, "second": {"name": "PtSe2", "formula": "PtSe2", "structure_type": "octahedra, like CdI₂", "edges_against_the_facing_vacuum_eV": {"r2SCAN": {"valence": -5.928, "conduction": -4.34}, "HSE06": {"valence": -6.099, "conduction": -4.167}, "HSE06_with_spin_orbit_shift": {"valence": -5.895, "conduction": -4.154}}, "edges_in_this_cell's_zone": ["Γ", "0.49 Å⁻¹ from Γ"], "gap_eV": 1.741, "least_direct_gap_eV": 2.075, "vacuum_rise_from_far_to_facing_side_eV": 0.0, "before_relaxing": {"symbols": ["Se", "Pt", "Se"], "cell": [[3.6608, 0.0, 0.0], [-1.8304, 3.170346, 0.0], [0.0, 0.0, 16.888908]], "positions": [[-0.0, 2.113564, 7.0], [0.0, 0.0, 8.444454], [1.8304, 1.056782, 9.888908]]}, "relaxed": {"symbols": ["Se", "Pt", "Se"], "cell": [[3.688999, 0.0, 0.0], [-1.844499, 3.194767, 0.0], [0.0, 0.0, 16.65252]], "positions": [[-0.0, 2.129845, 7.0], [-0.0, 0.0, 8.32626], [1.844499, 1.064922, 9.65252]]}}, "alignment": "type I, with both carriers lowest in Sb₂Te₃", "barriers_from_first_into_second_eV": {"electron": 0.452, "hole": 0.572}, "stack": {"principal_strains": [[-0.0004, -0.0004], [0.0004, 0.0004]], "spacing_A": 3.45, "rigid_binding_meV_per_A2": 15.54, "rise_of_second_sheet_by_the_dipole_eV": 0.138, "before_relaxing": {"symbols": ["Te", "Sb", "Te", "Sb", "Te", "Te", "Sb", "Te", "Sb", "Te", "Te", "Sb", "Te", "Sb", "Te", "Se", "Pt", "Se", "Se", "Pt", "Se", "Se", "Pt", "Se", "Se", "Pt", "Se"], "cell": [[7.380683, 0.0, 0.0], [-3.690342, 6.391859, 0.0], [0.0, 0.0, 27.462679]], "positions": [[-1e-06, 4.26124, 7.0], [2.460227, 4.26124, 8.701821], [1.230113, 2.13062, 10.690579], [-1e-06, 4.26124, 12.679337], [2.460227, 4.26124, 14.381159], [0.0, 0.0, 7.0], [2.460227, 0.0, 8.701821], [-2.460229, 4.26124, 10.690579], [0.0, 0.0, 12.679337], [2.460227, 0.0, 14.381159], [3.690341, 2.13062, 7.0], [-1.230115, 2.13062, 8.701821], [4.920455, 1e-06, 10.690579], [3.690341, 2.13062, 12.679337], [-1.230115, 2.13062, 14.381159], [0.31, 2.30062, 20.462679], [-1.535171, 3.36593, 19.136419], [5.845512, 1.235311, 17.810159], [4.000342, 2.30062, 20.462679], [2.15517, 3.36593, 19.136419], [2.155171, 1.235311, 17.810159], [-1.535171, 5.49655, 20.462679], [0.31, 0.17, 19.136419], [4.000341, 4.43124, 17.810159], [2.155171, 5.49655, 20.462679], [4.000342, 0.17, 19.136419], [0.31, 4.43124, 17.810159]]}, "relaxed": {"symbols": ["Te", "Sb", "Te", "Sb", "Te", "Te", "Sb", "Te", "Sb", "Te", "Te", "Sb", "Te", "Sb", "Te", "Se", "Pt", "Se", "Se", "Pt", "Se", "Se", "Pt", "Se", "Se", "Pt", "Se"], "cell": [[7.380683, 0.0, 0.0], [-3.690342, 6.391859, 0.0], [0.0, 0.0, 27.487875]], "positions": [[0.000427, 4.261541, 7.0007], [2.460817, 4.260963, 8.702022], [1.231928, 2.128443, 10.689746], [-0.000671, 4.261118, 12.680714], [2.451442, 4.260082, 14.390493], [0.000452, 0.000202, 7.002226], [2.460858, 0.001187, 8.701474], [4.917737, 4.261034, 10.690651], [0.00136, -0.002164, 12.673993], [2.46523, -0.012805, 14.387427], [3.691019, 2.130225, 7.0], [6.150318, 2.12934, 8.702153], [4.923074, 0.00268, 10.689227], [3.690369, 2.13227, 12.675121], [6.156396, 2.145236, 14.379641], [0.312453, 2.300009, 20.486965], [-1.534851, 3.36451, 19.160802], [5.840702, 1.225797, 17.845725], [3.998858, 2.299908, 20.486208], [2.154742, 3.369795, 19.161076], [2.153269, 1.247252, 17.838068], [-1.537844, 5.492739, 20.487875], [0.310612, 0.169459, 19.161427], [4.00752, 4.430236, 17.833158], [2.154877, 5.501306, 20.487418], [3.99627, 0.168171, 19.16223], [0.308087, 4.43007, 17.826769]]}}, "notes_on_the_results": {"warnings": ["One barrier is too near zero for this method to settle the type of alignment."]}, "run_times": ["r²SCAN+rVV10 relaxation of a free sheet in VASP, on 8×8 k-points (5 atoms): 645 s on 16 vCPUs (Intel Xeon).", "r²SCAN and HSE06 bands of a free sheet in VASP, on 12×12 k-points, 2 runs (3 to 5 atoms): 101 to 214 s each on 16 vCPUs (AMD EPYC, Intel Xeon).", "r²SCAN bands of a free sheet with spin–orbit coupling in VASP, on 24×24 k-points, 2 runs (3 to 5 atoms): 111 to 425 s each on 16 vCPUs (AMD EPYC).", "r²SCAN+rVV10 relaxation of a free sheet in VASP, on 9×9 k-points (3 atoms): 258 s on 16 vCPUs (Intel Xeon).", "r²SCAN+rVV10 search for the stack's spacing in VASP, on 3×3 k-points (27 atoms): 358 s on 16 vCPUs (Intel Xeon).", "r²SCAN+rVV10 relaxation of the stack in VASP, on 3×3 k-points (27 atoms): 640 s on 16 vCPUs (AMD EPYC).", "r²SCAN+rVV10 energy and dipole of the stack in VASP, on 3×3 k-points (27 atoms): 257 s on 16 vCPUs (AMD EPYC).", "r²SCAN+rVV10 energy and dipole of the stack's lower sheet in VASP, on 3×3 k-points (15 atoms): 212 s on 16 vCPUs (AMD EPYC).", "r²SCAN+rVV10 energy and dipole of the stack's upper sheet in VASP, on 3×3 k-points (12 atoms): 196 s on 16 vCPUs (AMD EPYC)."]}